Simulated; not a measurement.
{"material": "amorphous SiO₂/largely crystalline HfO₂ with an oxide layer of 50% Al and 50% Ca, at 3.6×10¹⁴ cations/cm²", "family": "thinner and thicker dipole layers between amorphous silica and largely crystalline hafnia", "design": {"dopant": "Al", "codopant": "Ca", "share": 50, "cations": 4}, "added_cations_1e14_per_cm2": {"Al": 1.81, "Ca": 1.81}, "method": "Learned potentials made this structure. NEP89 quenched the two films, and PET-MAD relaxed them, and then, with every mass set to 25 u, melted the middle of the stack at 5000 K, held it at 3200 K for 4.5 ps, cooled it to 1400 K in 9 ps and then to 100 K, and relaxed it. r²SCAN at 500 eV (PAW, Γ point, dipole correction) then relaxed it for up to 12 steps, towards 0.12 eV/Å. Atoms tagged 0 stayed where the potentials put them, and those tagged 2 moved as one body. The undoped stacks' and crystalline oxides' values were calculated beforehand in the DFT code, with the same PAW files. A threshold shift is the vacuum step of a blank, which is the same stack with a layer of HfO₂, less this stack's. The blank's layer has as many cations as this one. What HSE06 adds to the blank is taken from a blank with eight. No cell was tested for whether bonds still join the silica to the hafnia.", "check_against_measurements": "At this dose the method failed its check. With La, Al and Y, mean shifts from the blank were 0.165 V off, where predicting no shift gives 0.166, though the three came out in the measured order. From the stack with no layer, which wasn't the check's zero, they were 0.05 V off. The measured values were interpolated or scaled from other doses, and the other elements and quantities are unchecked at this one. Measured with Al alone, in other stacks: +40 mV for each 10¹⁴/cm² (Suarez-Segovia et al., IEEE Electron Device Letters), and +0.12 V for 0.56 nm of its oxide (Zheng et al., IEEE Transactions on Electron Devices, 2022). No measured shift was compared for Ca.", "limits": "There is no silicon channel, gate metal or fixed charge, and the layer was put at the interface by hand. The potentials have no explicit long-range electrostatics. PET-MAD's energies favour large dipoles more than r²SCAN's do, so it probably exaggerates differences between layers. The slab's free faces can set its gap. The melt's height is fixed by an assumed volume for each oxide, which the added thickness mostly repeats.", "note": "This is one small glass. Its step scatters from glass to glass by 0.6 to 1.2 V, depending on the layer, so only the mean of many is a prediction. A state's shares are as the DFT code divides it among the atoms, and another division would give other shares.", "zero_of_the_shifts": "The blank only adds HfO₂ to HfO₂, which should shift nothing, yet its vacuum step lies 0.21 ± 0.05 V from that of the stack with no layer, for an unknown cause. So the zero of these shifts is unsure by about that much, and those from the blank were mostly more negative than the measured ones.", "threshold_shift_of_all_cells_V": {"mean": -0.305, "standard_error": 0.076, "cells": 128, "mean_from_the_stack_with_no_layer": -0.091}, "r2SCAN": {"vacuum_step_hafnia_less_silica_eV": -0.001, "slab_gap_eV": 3.994, "highest_filled_state_shares": {"Si": 0.0, "O": 0.95, "Hf": 0.05, "Ca": 0.0, "Al": 0.0}, "lowest_empty_state_shares": {"Si": 0.06, "O": 0.55, "Hf": 0.3, "Ca": 0.06, "Al": 0.03}, "threshold_shift_V": -1.066, "largest_force_left_eV_per_angstrom": 0.077, "dopants": {"Al": {"effective_coordination_number": 3.86, "oxygen_bond_angstrom": 1.772, "share_of_its_oxygens_on_Si": 0.57, "share_of_its_oxygens_on_Hf": 0.57}, "Ca": {"effective_coordination_number": 4.76, "oxygen_bond_angstrom": 2.399, "share_of_its_oxygens_on_Si": 0.55, "share_of_its_oxygens_on_Hf": 0.55}}, "Si_O_Si_bridges": 41, "oxygens_on_one_Si": 14, "O_O_bonds": 0}, "structure_from_the_learned_potentials": {"cell_angstrom": [10.5, 10.5, 28.0], "elements": "Si Si Si O O Si O Si O O O O O Si O Si O Si O O O Si O O Si O O O O O Si Si Si O Si Si O Si O O O O Si O Si O O O O O Si Si O O O Si Si O O O Si O O Si O O O O O O O O Hf O O O Hf O O O O O O O O O O O Hf Hf O O O O Hf O Hf Hf Hf Hf Hf O O O O Hf O Hf O Hf Hf O O O O Hf O O Hf O Hf Hf Hf O O Hf Hf O Hf Hf O O O O Hf O O O O O O O O O Ca Al O O O Al O Ca O", "tags": "100000100111101010100010000011111100110000011010001111111110111101101000122212212212222111111221112121211212122211211122211221112212212111221221111111111", "positions_angstrom": [[2.605, 1.824, 14.148], [4.351, 6.326, 8.988], [2.448, 8.462, 8.139], [2.838, 4.144, 6.299], [7.627, 9.33, 5.441], [5.653, 1.527, 7.889], [4.22, 9.506, 11.099], [7.677, 0.293, 6.136], [6.146, 0.677, 6.569], [2.268, 7.002, 12.254], [7.485, 8.334, 11.791], [3.79, 6.202, 10.427], [4.868, 7.366, 12.471], [7.079, 5.138, 6.242], [8.943, 2.355, 12.554], [1.261, 4.443, 6.549], [2.014, 3.477, 10.383], [0.442, 7.311, 6.49], [2.752, 0.922, 10.288], [1.574, 8.473, 6.756], [0.241, 3.421, 5.748], [9.214, 2.897, 6.064], [9.007, 6.396, 12.605], [8.537, 1.519, 5.405], [8.112, 7.9, 6.072], [5.745, 7.101, 8.83], [7.882, 7.853, 7.692], [10.353, 6.924, 7.941], [9.951, 3.61, 10.385], [0.572, 1.432, 11.397], [0.278, 7.23, 9.498], [9.638, 2.185, 11.118], [8.573, 7.245, 11.333], [0.718, 5.859, 10.206], [7.291, 6.694, 8.682], [4.309, 4.074, 6.978], [9.352, 8.108, 15.537], [6.352, 6.344, 15.37], [3.362, 9.729, 8.487], [4.557, 2.524, 7.29], [8.149, 4.062, 5.68], [8.451, 0.153, 7.554], [8.473, 1.536, 8.422], [9.839, 7.997, 10.59], [3.943, 10.456, 9.811], [7.405, 5.312, 7.833], [1.473, 8.353, 9.455], [3.285, 7.091, 8.054], [7.002, 2.208, 8.492], [9.685, 7.836, 5.637], [4.56, 8.959, 12.66], [8.569, 2.538, 14.164], [7.978, 6.389, 10.091], [1.33, 0.858, 14.331], [0.594, 5.634, 14.235], [7.288, 8.804, 13.339], [2.059, 2.077, 11.173], [8.917, 1.285, 9.97], [8.536, 9.73, 13.703], [4.376, 4.826, 8.412], [3.712, 6.304, 12.0], [3.827, 4.876, 12.664], [2.795, 2.183, 12.57], [0.772, 4.313, 9.755], [0.984, 4.418, 8.169], [5.195, 0.727, 9.217], [3.288, 9.175, 13.564], [9.368, 2.627, 7.662], [7.772, 5.854, 16.062], [7.318, 6.586, 5.507], [1.026, 5.926, 5.911], [5.529, 4.662, 6.052], [1.467, 9.893, 18.44], [3.811, 6.456, 20.772], [6.298, 1.21, 22.531], [3.811, 9.955, 20.774], [6.164, 3.149, 18.436], [6.34, 6.456, 20.575], [1.093, 6.452, 20.596], [4.949, 4.744, 18.928], [6.297, 4.707, 22.529], [3.498, 1.202, 22.592], [0.08, 1.007, 18.892], [8.738, 8.204, 22.595], [1.052, 4.702, 22.552], [6.298, 8.212, 22.525], [9.067, 2.949, 20.78], [8.932, 4.048, 14.675], [9.064, 8.616, 17.425], [1.121, 6.386, 18.47], [5.004, 8.289, 18.919], [10.132, 4.948, 18.967], [3.972, 1.151, 14.611], [6.34, 9.963, 20.571], [2.349, 6.453, 22.175], [5.44, 7.008, 16.525], [8.982, 4.572, 17.402], [9.218, 6.198, 14.571], [10.185, 1.201, 21.075], [9.628, 1.466, 17.248], [7.59, 9.954, 22.159], [10.314, 8.157, 18.895], [1.094, 9.954, 20.594], [5.554, 1.212, 18.92], [2.273, 5.106, 17.547], [2.349, 2.952, 22.175], [10.383, 5.974, 16.67], [10.182, 4.701, 21.077], [7.349, 4.965, 18.456], [7.59, 6.454, 22.162], [2.349, 9.953, 22.176], [9.067, 9.952, 20.778], [5.576, 5.121, 14.721], [2.106, 8.012, 17.826], [6.342, 2.952, 20.572], [1.357, 4.595, 15.935], [8.171, 10.408, 17.682], [8.091, 2.688, 17.654], [7.59, 2.95, 22.161], [3.498, 8.203, 22.591], [4.929, 4.706, 21.056], [5.658, 1.32, 15.496], [5.969, 6.493, 18.467], [1.095, 2.947, 20.593], [3.813, 2.954, 20.776], [10.276, 9.956, 14.701], [6.258, 9.883, 18.407], [2.703, 3.396, 14.84], [4.928, 8.207, 21.054], [4.93, 1.205, 21.055], [2.962, 0.038, 17.567], [1.054, 8.204, 22.552], [8.736, 4.7, 22.593], [0.112, 10.071, 16.731], [10.183, 8.203, 21.077], [7.056, 7.44, 14.294], [7.435, 7.96, 18.268], [0.095, 3.237, 16.781], [1.054, 1.205, 22.552], [8.74, 1.2, 22.594], [9.356, 1.404, 15.115], [9.068, 6.453, 20.783], [3.496, 4.705, 22.59], [5.71, 10.074, 16.486], [1.667, 9.211, 11.882], [1.722, 6.963, 13.907], [2.89, 6.164, 15.006], [5.382, 2.81, 16.673], [7.03, 2.097, 14.325], [3.906, 4.824, 14.38], [5.891, 9.644, 13.321], [3.732, 8.776, 16.333], [0.778, 8.471, 13.836]]}, "structure_after_r2SCAN": {"cell_angstrom": [10.5, 10.5, 28.0], "elements": "Si Si Si O O Si O Si O O O O O Si O Si O Si O O O Si O O Si O O O O O Si Si Si O Si Si O Si O O O O Si O Si O O O O O Si Si O O O Si Si O O O Si O O Si O O O O O O O O Hf O O O Hf O O O O O O O O O O O Hf Hf O O O O Hf O Hf Hf Hf Hf Hf O O O O Hf O Hf O Hf Hf O O O O Hf O O Hf O Hf Hf Hf O O Hf Hf O Hf Hf O O O O Hf O O O O O O O O O Ca Al O O O Al O Ca O", "tags": "100000100111101010100010000011111100110000011010001111111110111101101000122212212212222111111221112121211212122211211122211221112212212111221221111111111", "positions_angstrom": [[2.478, 2.066, 14.206], [4.351, 6.326, 8.988], [2.448, 8.462, 8.139], [2.838, 4.144, 6.299], [7.627, 9.33, 5.441], [5.653, 1.527, 7.889], [4.09, 9.601, 11.102], [7.677, 0.293, 6.136], [6.146, 0.677, 6.569], [2.159, 7.2, 12.237], [7.412, 8.502, 11.717], [3.77, 6.272, 10.432], [4.744, 7.506, 12.496], [7.079, 5.138, 6.242], [8.836, 2.447, 12.503], [1.261, 4.443, 6.549], [1.968, 3.587, 10.43], [0.442, 7.311, 6.49], [2.719, 1.057, 10.242], [1.574, 8.473, 6.756], [0.241, 3.421, 5.748], [9.214, 2.897, 6.064], [8.983, 6.65, 12.598], [8.537, 1.519, 5.405], [8.112, 7.9, 6.072], [5.745, 7.101, 8.83], [7.882, 7.853, 7.692], [10.353, 6.924, 7.941], [9.898, 3.648, 10.33], [0.542, 1.523, 11.416], [0.243, 7.293, 9.495], [9.591, 2.246, 11.108], [8.517, 7.414, 11.297], [0.64, 5.917, 10.212], [7.291, 6.694, 8.682], [4.309, 4.074, 6.978], [9.215, 8.435, 15.59], [6.245, 6.625, 15.386], [3.362, 9.729, 8.487], [4.557, 2.524, 7.29], [8.149, 4.062, 5.68], [8.451, 0.153, 7.554], [8.473, 1.536, 8.422], [9.78, 8.127, 10.509], [3.878, 10.528, 9.798], [7.405, 5.312, 7.833], [1.464, 8.38, 9.442], [3.285, 7.091, 8.054], [7.002, 2.208, 8.492], [9.685, 7.836, 5.637], [4.446, 9.099, 12.672], [8.416, 2.781, 14.088], [7.963, 6.454, 10.106], [1.184, 1.132, 14.377], [0.487, 5.951, 14.303], [7.207, 9.001, 13.265], [2.034, 2.178, 11.195], [8.923, 1.292, 9.964], [8.444, 9.946, 13.62], [4.376, 4.826, 8.412], [3.588, 6.456, 11.997], [3.667, 5.046, 12.704], [2.758, 2.269, 12.6], [0.726, 4.376, 9.754], [0.984, 4.418, 8.169], [5.169, 0.746, 9.214], [3.18, 9.357, 13.574], [9.368, 2.627, 7.662], [7.66, 6.087, 16.054], [7.318, 6.586, 5.507], [1.026, 5.926, 5.911], [5.529, 4.662, 6.052], [1.283, 10.314, 18.498], [3.662, 6.884, 20.838], [6.149, 1.638, 22.597], [3.662, 10.384, 20.84], [6.012, 3.559, 18.496], [6.192, 6.884, 20.64], [0.944, 6.88, 20.661], [4.804, 5.158, 18.983], [6.148, 5.135, 22.594], [3.35, 1.63, 22.658], [-0.093, 1.426, 18.916], [8.589, 8.632, 22.66], [0.904, 5.131, 22.617], [6.149, 8.64, 22.59], [8.919, 3.377, 20.846], [8.787, 4.32, 14.462], [8.919, 8.996, 17.467], [0.987, 6.791, 18.526], [4.862, 8.712, 18.953], [10.009, 5.358, 19.051], [3.824, 1.401, 14.753], [6.191, 10.391, 20.636], [2.201, 6.881, 22.241], [5.375, 7.35, 16.536], [8.86, 4.951, 17.525], [9.089, 6.425, 14.564], [10.036, 1.629, 21.14], [9.46, 1.834, 17.254], [7.442, 10.382, 22.225], [10.155, 8.556, 18.948], [0.946, 10.382, 20.66], [5.409, 1.628, 18.981], [2.125, 5.487, 17.626], [2.201, 3.38, 22.24], [10.257, 6.308, 16.718], [10.034, 5.129, 21.143], [7.203, 5.379, 18.517], [7.442, 6.882, 22.227], [2.201, 10.381, 22.241], [8.918, 10.38, 20.844], [5.436, 5.422, 14.743], [1.942, 8.422, 17.868], [6.194, 3.38, 20.638], [1.25, 4.939, 16.003], [8.027, 10.794, 17.738], [7.947, 3.074, 17.727], [7.442, 3.378, 22.226], [3.349, 8.631, 22.657], [4.78, 5.134, 21.121], [5.534, 1.701, 15.559], [5.821, 6.903, 18.527], [0.946, 3.375, 20.658], [3.664, 3.382, 20.842], [10.123, 10.209, 14.722], [6.148, 10.304, 18.493], [2.542, 3.652, 14.854], [4.779, 8.635, 21.119], [4.781, 1.634, 21.12], [2.779, 0.462, 17.646], [0.905, 8.633, 22.618], [8.588, 5.128, 22.658], [-0.051, 10.434, 16.764], [10.035, 8.632, 21.143], [6.989, 7.661, 14.261], [7.298, 8.348, 18.32], [-0.089, 3.608, 16.776], [0.905, 1.633, 22.618], [8.591, 1.628, 22.659], [9.17, 1.684, 15.107], [8.919, 6.881, 20.848], [3.348, 5.133, 22.656], [5.576, 10.488, 16.577], [1.561, 9.438, 11.889], [1.635, 7.251, 13.919], [2.774, 6.414, 15.025], [5.269, 3.213, 16.704], [6.858, 2.392, 14.268], [3.776, 5.071, 14.418], [5.793, 9.804, 13.25], [3.619, 9.201, 16.47], [0.666, 8.747, 13.838]]}, "run_times": ["melt and quench of 2 cells with the learned potential PET-MAD, 64 runs (153 atoms): 3,004 to 7,152 s each on 4 vCPUs (AMD EPYC).", "r²SCAN relaxation, 128 runs (153 atoms): 80 to 699 s each on 16 vCPUs (AMD EPYC, Intel Xeon).", "HSE06 single point, 4 runs (153 atoms): 375 to 753 s each on 16 vCPUs (AMD EPYC, Intel Xeon)."]}